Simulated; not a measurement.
{"fragment": "C2", "formula": "C2", "covered_by": "Al*, 16 in the cell, or 13.8 a nm²", "face": "Al₃Sc(111)", "about": "Part of a network of reactions for the thermal atomic layer deposition of Al3Sc on itself. The slab was cut from the crystal at rev-vdW-DF2's lattice (a = 4.094 Å), and is 7.3 Å thick, with its lowest 50% of atoms held and Al and Sc outermost. In rev-vdW-DF2 it had the lowest surface energy of 9 endings of 5 low-index faces that aren't polar, each in its smallest cell, at chemical potentials midway between those of the film's equilibria with its two neighbouring solids. In rev-vdW-DF2's tests of this slab with Cl, CO and an adatom, a finer k-mesh than the energies' moved an energy of adsorption by up to 0.03 eV (2.3%), a wider cell (where the site was the same) by 0.04 eV (2.8%), and more held layers by 0.11 eV (7.6%), where the percentages are of those energies' mean size.", "method": "Plane-wave PAW DFT in our DFT code. rev-vdW-DF2 made the structures and vibrations, from starts that learned potentials proposed, and r²SCAN+rVV10, optB88-vdW and RPBE are single points on those structures. optB88-vdW is close kin to rev-vdW-DF2, so their agreement shows little. RPBE has no dispersion, so it binds large fragments too weakly, to the slab and to each other. A star marks what is adsorbed. Energies are electronic, with no zero-point energy unless they say so. PET-MAD ran with D3 dispersion. The slab is Al48Sc16, with its lowest 32 atoms held, in a cell of 1.16 nm² by 25 Å, with a dipole correction. Its k-mesh is 2×2 shifted for structures and 3×3 shifted for energies, which are extrapolated from a Gaussian smearing of 0.2 eV. Each energy had a search for lower electronic states. rev-vdW-DF2's also tested for a magnet, and the other methods have spin only where it found one. In a bond or a structure the slab's atoms are marked (s) and the layer's (l), and z is from the slab's highest atom under the layer alone. Atoms count as bonded within 1.22 times the sum of their covalent radii plus 0.1 Å, and hollows of different stacking aren't told apart. Wavenumbers are with the slab held still, so by the reduced mass the stretch of a bond to one of its atoms is too low, by up to about half where that atom is much the lighter. The layer is held still too, so the stretch of a heavy atom's bond to one of its light atoms can be several times too low. The layer serves as the surface. Its atoms stay near their places in the lowest arrangement found in which all touch the slab, and none of the slab's moves by over about 1.8 Å. Each energy is taken against that layer alone. Whatever the equation names is added to the whole layer. Whether such a layer would form, or last at a process's temperature, isn't tested here.", "the_layer_alone_in_rev-vdW-DF2": {"copies_by_their_bonds": {"Al to 2 Al and 1 Sc": 12, "Al to 3 Al": 4}, "contacts_of_bonding_length_between_copies": {"Al–Al": 48}}, "known_errors": ["Against 9 binding energies of H, O and small molecules on Ru, Rh and Ir, derived from measurements, the mean absolute error was 0.33 eV (29% of the mean size) in rev-vdW-DF2, 0.49 (43%) in r²SCAN+rVV10, 0.33 (29%) in optB88-vdW and 0.29 (25%) in RPBE. In rev-vdW-DF2, all of them were too strong. RPBE's error is mostly that of NH₃ and two alkanes, which it binds too weakly or not at all. In rev-vdW-DF2, 7 differences between them of over 0.2 eV (0.61 on average) were 25% off, and 100% had the right sign. So rev-vdW-DF2 missed our pass mark (0.2 eV and 25%, with differences under 50% off and 85% right in sign). Trends between faces are barely tested. No measured case had a halogen, a precursor or a large ligand, or was on Mo or a compound.", "No measured case had B, Si, P, a bare cluster or a C–C scission, and the error in an energy of formation grows with each atom.", "That check is of clean faces. Among spectators only two values were checked, water's binding among O on Ru and CO's barrier to burning among O on Rh (with 0.44 of a layer, against the measured 0.5), and the mean absolute error was 0.18 eV (20% of the mean size) in rev-vdW-DF2, 0.33 (37%) in r²SCAN+rVV10, 0.18 (21%) in optB88-vdW and 0.27 (30%) in RPBE. These are too few for a pass.", "A lower arrangement may exist. A fragment that is no step's reactant has seldom had such a start.", "Of 161 random states and tops on covered faces, a search twice as long from another seed found one lower by over 0.1 eV for 29 (18%), by 1.12 eV at most, and only a higher one for 25. It found one for 1 of the 2 that had none.", "In 14 random cases with no spin in the narrower cells, VASP's r²SCAN+rVV10 gave the saddles' heights over their two ends within 0.008 eV of this program's on average (1.0% of their mean size), and 0.04 eV at worst."], "search": "The learned potential PET-MAD relaxed 40 starts, and then 16 changes to the lowest. Another learned potential relaxed the lowest again, with more starts. DFT relaxed 5 of the proposed structures. The given state is from one that was taken from the path of a step.", "reaction": "2 CH4(g) → C2* + 4 H2(g)", "its_energy_eV": {"covered": {"rev-vdW-DF2": 3.61, "r²SCAN+rVV10": 3.98, "optB88-vdW": 3.46, "RPBE": 4.57, "range": "1.11 eV, 28% of their mean size (0.52 eV without RPBE)", "signs": "agree"}, "clean": {"rev-vdW-DF2": 3.18, "r²SCAN+rVV10": 3.46, "optB88-vdW": 3.03, "RPBE": 3.94}}, "rise_from_the_clean_face_eV": {"rev-vdW-DF2": 0.42, "r²SCAN+rVV10": 0.52, "optB88-vdW": 0.42, "RPBE": 0.63, "range": "0.21 eV, 42% of their mean size (0.10 eV without RPBE)", "signs": "agree"}, "in_rev-vdW-DF2": {"bonded": "C to 3 Al and 1 Sc; C to 5 Al and 1 Sc", "bonded_on_the_clean_face": "C to 2 Al and 2 Sc (×2)", "bonds_to_the_slab_Å": {"C1–Al(l)": [1.95, 1.95, 2.09], "C1–Sc(s)": [2.38], "C2–Al(l)": [2.04, 2.45, 2.45], "C2–Al(s)": [2.11, 2.11], "C2–Sc(s)": [2.26]}, "own_bonds_Å": {"C1–C2": 1.55}, "bader_charge_e": -4.11, "bader_charges_e": {"C1": -2.03, "C2": -2.08}, "work_function_eV": {"the_layer_alone": 4.29, "with_it": 4.22}, "wavenumbers_cm-1": "303 339 360 533 717 779", "structure_Å": "C1 0.00 0.00 2.23; C2 1.09 -0.63 1.33; Sc(s) -0.42 0.24 -0.11; Al(l) -1.81 1.04 2.24; Al(l) 1.21 1.51 2.52; Al(l) -0.70 -1.80 2.52; Al(s) 2.46 0.34 0.05; Al(s) 0.93 -2.30 0.05; Al(l) 2.59 -1.50 2.41"}, "doubts": ["Some of these results are doubtful; see the notes after them."], "notes_on_the_results": {"doubts": ["C2* on the clean face moves an atom of the slab by 0.87 Å, so it doesn't simply lie on the face as that was cut."]}, "run_times": ["a search for a fragment's layers with the learned potential PET-MAD (84 atoms): 1,716 s on 16 vCPUs (AMD EPYC).", "anneals by molecular dynamics, and relaxations with a learned potential, and not DFT (80 atoms): 52 s on one shared H100.", "relaxations with a learned potential, and not DFT, 2 runs (80 to 82 atoms): 1 to 9 s each on one shared H100.", "rev-vdW-DF2 relaxation of a slab in our DFT code, 9 runs (80 to 82 atoms): 38 to 117 s each on 16 vCPUs (AMD EPYC, Intel Xeon).", "rev-vdW-DF2 single point on a slab in our DFT code, with a search for lower electronic states, 3 runs (80 to 82 atoms): 14 to 259 s each on 16 vCPUs (AMD EPYC).", "a search for a fragment's poses with the learned potential PET-MAD (82 atoms): 178 s on 16 vCPUs (AMD EPYC).", "r²SCAN+rVV10 single point on a slab in our DFT code, with a search for lower electronic states, 2 runs (80 to 82 atoms): 96 to 101 s each on 16 vCPUs (AMD EPYC).", "optB88-vdW single point on a slab in our DFT code, with a search for lower electronic states, 2 runs (80 to 82 atoms): 26 to 38 s each on 16 vCPUs (AMD EPYC).", "RPBE single point on a slab in our DFT code, with a search for lower electronic states, 2 runs (80 to 82 atoms): 28 to 37 s each on 16 vCPUs (AMD EPYC, Intel Xeon).", "rev-vdW-DF2 force constants of an adsorbate by finite differences in our DFT code (82 atoms): 130 s on 16 vCPUs (Intel Xeon)."]}